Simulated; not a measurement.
{"series": "surface segregation, as the dopant changes (its sublattice: cation sites; crystal: GaN; face: (10-10); cover: none)", "what_changes": "the dopant", "about": "These values are gathered from the members' own records, and the series may have further members that aren't given here. A pair of members is compared in the methods that have both. The methods disagree on it if two put it in opposite orders, each by more than any stated margin, and it's otherwise too close to tell if one is within that margin. Signs are counted likewise. A percentage is null where the mean size is within the margin. Agreement between methods doesn't show that they're right.", "quantities": [{"quantity": "the segregation energy from a deep layer to the lowest site in the outermost layer of the atoms that it replaces, with any cover left in place, in eV", "methods_and_checks": ["Plane-wave PAW DFT on slabs in the DFT code, with no zero-point terms. The structures were relaxed with r²SCAN+rVV10, and any other method is a single point on those. This sort of step missed our check against measurements. Against 6 measured segregation enthalpies on Si(001) and Ge(001), r²SCAN+rVV10 was off by 0.29 eV on average (53% of their mean size), and too low in 4. On the same structures the error was 0.30 eV (53%) in HSE06-D3(BJ), 0.26 eV (47%) in rev-vdW-DF2, 0.28 eV (51%) in RPBE. Of 9 differences over 0.3 eV between those cases, r²SCAN+rVV10 had the right sign in 8, and was off by 0.39 eV (72%) on average. The references are all one laboratory's, from growth that may not have reached equilibrium, and no compound was checked. RPBE has no dispersion term, so can put a state that dispersion binds, as it does a large adsorbed molecule, far too high. The methods' agreement is therefore also counted without it. "], "members": [{"member": "Al", "r²SCAN+rVV10": 0.34, "HSE06-D3(BJ)": 0.37, "rev-vdW-DF2": 0.38, "RPBE": 0.42, "ωB97M-V": 0.32}, {"member": "B", "r²SCAN+rVV10": -1.85, "HSE06-D3(BJ)": -1.93, "rev-vdW-DF2": -1.71, "RPBE": -1.8, "ωB97M-V": -1.92}, {"member": "Be", "note": "Its own record lists a doubt.", "r²SCAN+rVV10": -1.57, "HSE06-D3(BJ)": -2.06, "rev-vdW-DF2": -1.2, "RPBE": -1.27}, {"member": "Ca", "note": "Its own record lists a doubt.", "r²SCAN+rVV10": -2.91, "HSE06-D3(BJ)": -3.15, "rev-vdW-DF2": -2.48, "RPBE": -2.54}, {"member": "Ge", "note": "Its own record lists a doubt. Its deep reference's carrier is trapped far from the dopant, so the value depends on that depth.", "r²SCAN+rVV10": -1.09, "HSE06-D3(BJ)": -1.11, "rev-vdW-DF2": -0.99, "RPBE": -0.97}, {"member": "In", "r²SCAN+rVV10": -0.28, "HSE06-D3(BJ)": -0.21, "rev-vdW-DF2": -0.31, "RPBE": -0.33, "ωB97M-V": -0.18}, {"member": "Mg", "note": "Its own record lists a doubt.", "r²SCAN+rVV10": -1.19, "HSE06-D3(BJ)": -1.58, "rev-vdW-DF2": -0.86, "RPBE": -0.84}, {"member": "Sc", "r²SCAN+rVV10": -0.59, "HSE06-D3(BJ)": -0.43, "rev-vdW-DF2": -0.54, "RPBE": -0.52, "ωB97M-V": -0.54}, {"member": "Si", "note": "Its own record lists a doubt. Its deep reference's carrier is trapped far from the dopant, so the value depends on that depth.", "r²SCAN+rVV10": -0.27, "HSE06-D3(BJ)": -0.28, "rev-vdW-DF2": -0.1, "RPBE": -0.13}, {"member": "Sn", "note": "Its own record lists a doubt. Its deep reference's carrier is trapped far from the dopant, so the value depends on that depth.", "r²SCAN+rVV10": -1.83, "HSE06-D3(BJ)": -1.78, "rev-vdW-DF2": -1.75, "RPBE": -1.71}, {"member": "Y", "r²SCAN+rVV10": -1.61, "HSE06-D3(BJ)": -1.42, "rev-vdW-DF2": -1.51, "RPBE": -1.52, "ωB97M-V": -1.6}, {"member": "Zn", "note": "Its own record lists a doubt.", "r²SCAN+rVV10": -1.13, "HSE06-D3(BJ)": -1.56, "rev-vdW-DF2": -0.86, "RPBE": -0.94}], "agreement": {"margin": 0.03, "all methods but RPBE": {"on_each_member's_sign": {"agree": 12, "disagree": 0}, "on_each_pair's_order": {"agree": 56, "disagree": 9, "too_close_to_tell": 1}}, "all methods": {"on_each_member's_sign": {"agree": 12, "disagree": 0}, "on_each_pair's_order": {"agree": 56, "disagree": 10}}, "HSE06-D3(BJ) against r²SCAN+rVV10": {"on_each_member's_sign": {"agree": 12, "disagree": 0}, "on_each_pair's_order": {"agree": 58, "disagree": 5, "too_close_to_tell": 3}, "mean_difference": -0.0967, "mean_absolute_difference_as_percent_of_the_mean_size": 14.7, "mean_absolute_difference_in_changes_between_members_as_percent_of_their_mean_size": 26.4}, "rev-vdW-DF2 against r²SCAN+rVV10": {"on_each_member's_sign": {"agree": 12, "disagree": 0}, "on_each_pair's_order": {"agree": 61, "disagree": 2, "too_close_to_tell": 3}, "mean_difference": 0.171, "mean_absolute_difference_as_percent_of_the_mean_size": 14.4, "mean_absolute_difference_in_changes_between_members_as_percent_of_their_mean_size": 16.6}, "ωB97M-V against r²SCAN+rVV10": {"on_each_member's_sign": {"agree": 5, "disagree": 0}, "on_each_pair's_order": {"agree": 10, "disagree": 0}, "mean_difference": 0.014, "mean_absolute_difference_as_percent_of_the_mean_size": 5.4, "mean_absolute_difference_in_changes_between_members_as_percent_of_their_mean_size": 7.2}, "RPBE against r²SCAN+rVV10": {"on_each_member's_sign": {"agree": 12, "disagree": 0}, "on_each_pair's_order": {"agree": 61, "disagree": 2, "too_close_to_tell": 3}, "mean_difference": 0.153, "mean_absolute_difference_as_percent_of_the_mean_size": 13.2, "mean_absolute_difference_in_changes_between_members_as_percent_of_their_mean_size": 14.3}}}, {"quantity": "the segregation energy from a deep layer to the lowest site in the second outermost layer of the atoms that it replaces, with any cover left in place, in eV", "methods_and_checks": ["Plane-wave PAW DFT on slabs in the DFT code, with no zero-point terms. The structures were relaxed with r²SCAN+rVV10, and any other method is a single point on those. This sort of step missed our check against measurements. Against 6 measured segregation enthalpies on Si(001) and Ge(001), r²SCAN+rVV10 was off by 0.29 eV on average (53% of their mean size), and too low in 4. On the same structures the error was 0.30 eV (53%) in HSE06-D3(BJ), 0.26 eV (47%) in rev-vdW-DF2, 0.28 eV (51%) in RPBE. Of 9 differences over 0.3 eV between those cases, r²SCAN+rVV10 had the right sign in 8, and was off by 0.39 eV (72%) on average. The references are all one laboratory's, from growth that may not have reached equilibrium, and no compound was checked. RPBE has no dispersion term, so can put a state that dispersion binds, as it does a large adsorbed molecule, far too high. The methods' agreement is therefore also counted without it. "], "members": [{"member": "Al", "r²SCAN+rVV10": -0.1, "HSE06-D3(BJ)": -0.09, "rev-vdW-DF2": -0.08, "RPBE": -0.06, "ωB97M-V": -0.1}, {"member": "B", "r²SCAN+rVV10": -0.57, "HSE06-D3(BJ)": -0.63, "rev-vdW-DF2": -0.58, "RPBE": -0.59, "ωB97M-V": -0.59}, {"member": "Be", "note": "Its own record lists a doubt.", "r²SCAN+rVV10": -0.35, "HSE06-D3(BJ)": -0.78, "rev-vdW-DF2": -0.19, "RPBE": -0.22}, {"member": "Ca", "note": "Its own record lists a doubt.", "r²SCAN+rVV10": -0.42, "HSE06-D3(BJ)": -0.5, "rev-vdW-DF2": -0.35, "RPBE": -0.4}, {"member": "Ge", "note": "Its own record lists a doubt. Its deep reference's carrier is trapped far from the dopant, so the value depends on that depth.", "r²SCAN+rVV10": -0.97, "HSE06-D3(BJ)": -1.03, "rev-vdW-DF2": -0.86, "RPBE": -0.87}, {"member": "In", "r²SCAN+rVV10": 0.03, "HSE06-D3(BJ)": 0.05, "rev-vdW-DF2": 0.02, "RPBE": -0.01, "ωB97M-V": 0.06}, {"member": "Mg", "note": "Its own record lists a doubt.", "r²SCAN+rVV10": 0.03, "HSE06-D3(BJ)": -0.35, "rev-vdW-DF2": 0.19, "RPBE": 0.16}, {"member": "Sc", "r²SCAN+rVV10": -0.17, "HSE06-D3(BJ)": -0.12, "rev-vdW-DF2": -0.16, "RPBE": -0.13, "ωB97M-V": -0.17}, {"member": "Si", "note": "Its own record lists a doubt. Its deep reference's carrier is trapped far from the dopant, so the value depends on that depth.", "r²SCAN+rVV10": -1.18, "HSE06-D3(BJ)": -1.24, "rev-vdW-DF2": -1.07, "RPBE": -1.07}, {"member": "Sn", "note": "Its own record lists a doubt. Its deep reference's carrier is trapped far from the dopant, so the value depends on that depth.", "r²SCAN+rVV10": -0.82, "HSE06-D3(BJ)": -0.85, "rev-vdW-DF2": -0.74, "RPBE": -0.77}, {"member": "Y", "r²SCAN+rVV10": -0.28, "HSE06-D3(BJ)": -0.2, "rev-vdW-DF2": -0.25, "RPBE": -0.25, "ωB97M-V": -0.26}, {"member": "Zn", "note": "Its own record lists a doubt.", "r²SCAN+rVV10": 0.03, "HSE06-D3(BJ)": -0.18, "rev-vdW-DF2": 0.06, "RPBE": 0.02}], "agreement": {"margin": 0.03, "all methods but RPBE": {"on_each_member's_sign": {"agree": 9, "disagree": 2, "too_close_to_tell": 1}, "on_each_pair's_order": {"agree": 52, "disagree": 11, "too_close_to_tell": 3}}, "all methods": {"on_each_member's_sign": {"agree": 9, "disagree": 2, "too_close_to_tell": 1}, "on_each_pair's_order": {"agree": 52, "disagree": 11, "too_close_to_tell": 3}}, "HSE06-D3(BJ) against r²SCAN+rVV10": {"on_each_member's_sign": {"agree": 9, "disagree": 0, "too_close_to_tell": 3}, "on_each_pair's_order": {"agree": 54, "disagree": 7, "too_close_to_tell": 5}, "mean_difference": -0.0958, "mean_absolute_difference_as_percent_of_the_mean_size": 29.7, "mean_absolute_difference_in_changes_between_members_as_percent_of_their_mean_size": 37.0}, "rev-vdW-DF2 against r²SCAN+rVV10": {"on_each_member's_sign": {"agree": 9, "disagree": 0, "too_close_to_tell": 3}, "on_each_pair's_order": {"agree": 61, "disagree": 1, "too_close_to_tell": 4}, "mean_difference": 0.0633, "mean_absolute_difference_as_percent_of_the_mean_size": 16.2, "mean_absolute_difference_in_changes_between_members_as_percent_of_their_mean_size": 15.1}, "ωB97M-V against r²SCAN+rVV10": {"on_each_member's_sign": {"agree": 4, "disagree": 0, "too_close_to_tell": 1}, "on_each_pair's_order": {"agree": 10, "disagree": 0}, "mean_difference": 0.006, "mean_absolute_difference_as_percent_of_the_mean_size": 6.1, "mean_absolute_difference_in_changes_between_members_as_percent_of_their_mean_size": 8.7}, "RPBE against r²SCAN+rVV10": {"on_each_member's_sign": {"agree": 9, "disagree": 0, "too_close_to_tell": 3}, "on_each_pair's_order": {"agree": 62, "disagree": 0, "too_close_to_tell": 4}, "mean_difference": 0.0483, "mean_absolute_difference_as_percent_of_the_mean_size": 14.5, "mean_absolute_difference_in_changes_between_members_as_percent_of_their_mean_size": 14.4}}}]}